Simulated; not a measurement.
{"material": "amorphous SiO₂/largely crystalline HfO₂ with an oxide layer of 75% Gd and 25% Mg", "family": "dipole layers between amorphous silica and largely crystalline hafnia", "design": {"dopant": "Gd", "codopant": "Mg", "share": 25}, "added_cations_1e14_per_cm2": {"Gd": 5.44, "Mg": 1.81}, "method": "Learned potentials made this structure. NEP89 quenched the two films, and PET-MAD relaxed them, and then, with every mass set to 25 u, melted the middle of the stack at 5000 K, held it at 3200 K for 4.5 ps, cooled it to 1400 K in 9 ps and then to 100 K, and relaxed it. r²SCAN in VASP at 420 eV (PAW, Γ point, dipole correction) then relaxed it for up to 12 steps, towards 0.12 eV/Å. Atoms tagged 0 stayed where the potentials put them, and those tagged 2 moved as one body. A threshold shift is the vacuum step of a blank, which is the same stack with a layer of HfO₂, less this stack's. The learned potential is poor for open 4f shells, so it melted Y in place of Gd, and only the DFT relaxation tells the two apart. There Gd is trivalent, with its 4f electrons held in the core, so their levels are left out of the gap. Our DFT code has no PAW file of Eu, Gd or Yb with 4f in the core, so VASP calculated these cells. The undoped ones are our DFT code's.", "check_against_measurements": "This method missed its check: for six elements, differences between mean shifts were 0.32 V off, where 0.25 was allowed and predicting no change gives 0.44. That supports a large change's direction, and not its size. The other quantities are unchecked. Measured with Gd alone, in other stacks: about −0.35 V from a cap of unknown dose, though +0.11 V without the gate's silicon overlayer (Caraveo-Frescas et al., Applied Physics Letters, 2012).", "limits": "There is no silicon channel, gate metal or fixed charge, and the layer was put at the interface by hand. The potentials have no explicit long-range electrostatics. PET-MAD's energies favour large dipoles more than r²SCAN's do, so it probably exaggerates differences between layers. The slab's free faces can set its gap. The melt's height is fixed by an assumed volume for each oxide, which the added thickness mostly repeats.", "note": "This is one small glass. Its step scatters from glass to glass by 0.6 to 1.2 V, depending on the layer, so only the mean of many is a prediction. A state's shares are of its weight inside VASP's PAW spheres, and another division would give other shares.", "zero_of_the_shifts": "The blank only adds HfO₂ to HfO₂, which should shift nothing, yet its vacuum step lies 0.26 ± 0.05 V from that of the stack with no layer, for an unknown cause. So the zero of these shifts is unsure by about that much, and those from the blank were mostly more negative than the measured ones.", "threshold_shift_of_all_cells_V": {"mean": -0.456, "standard_error": 0.075, "cells": 126, "mean_from_the_stack_with_no_layer": -0.186}, "r2SCAN": {"vacuum_step_hafnia_less_silica_eV": -0.026, "slab_gap_eV": 4.259, "highest_filled_state_shares": {"Si": 0.0, "O": 0.93, "Hf": 0.05, "Mg": 0.0, "Gd": 0.02}, "lowest_empty_state_shares": {"Si": 0.25, "O": 0.51, "Hf": 0.07, "Mg": 0.03, "Gd": 0.15}, "threshold_shift_V": -2.116, "largest_force_left_eV_per_angstrom": 0.109, "dopants": {"Gd": {"effective_coordination_number": 5.34, "oxygen_bond_angstrom": 2.296, "share_of_its_oxygens_on_Si": 0.39, "share_of_its_oxygens_on_Hf": 0.71}, "Mg": {"effective_coordination_number": 3.85, "oxygen_bond_angstrom": 1.974, "share_of_its_oxygens_on_Si": 0.75, "share_of_its_oxygens_on_Hf": 0.5}}, "Si_O_Si_bridges": 41, "oxygens_on_one_Si": 14, "O_O_bonds": 0}, "structure_from_the_learned_potentials": {"cell_angstrom": [10.5, 10.5, 29.0], "elements": "Si Si O O O Si O Si Si O O Si O O Si O O O O O O Si O O Si Si Si Si O O O Si O O O O Si O Si O O O O O Si O O O Si O O Si O Si O O Si O O O Si O Si O O O O O Si O Si O Hf O Hf O O O O O O O O O Hf Hf Hf Hf O O O O O O O Hf Hf Hf O O O O O Hf Hf O O O O Hf O Hf O O O Hf O Hf Hf O Hf O O Hf O O O O Hf Hf Hf O Hf O O O O O Hf O Hf O O O O Mg O Gd O O Gd O O O Mg Gd Gd Gd O O O Gd O", "tags": "1101001110111000010010110100001001100010000000110111110001011111001110111111111111212121212221121122212222212222121221221212122121211121211112221111111111111111111", "positions_angstrom": [[7.097, 4.187, 16.431], [5.738, 7.56, 9.511], [6.332, 1.3, 5.223], [3.848, 4.06, 12.077], [5.314, 8.679, 8.43], [4.929, 1.329, 6.076], [4.328, 1.514, 11.904], [7.46, 3.642, 10.457], [2.089, 9.732, 13.535], [9.841, 3.925, 6.95], [5.831, 3.469, 10.588], [8.96, 1.252, 11.657], [1.334, 3.28, 11.546], [1.359, 10.039, 5.469], [8.41, 9.022, 7.417], [3.289, 8.158, 5.65], [5.456, 6.79, 6.446], [7.111, 6.469, 13.865], [3.045, 9.826, 7.662], [9.927, 9.384, 6.988], [4.529, 6.639, 10.05], [8.284, 3.799, 7.411], [2.314, 1.255, 10.228], [10.322, 3.664, 14.824], [10.483, 0.13, 6.114], [7.781, 6.909, 15.315], [7.74, 1.018, 5.997], [6.879, 6.454, 7.14], [4.402, 2.863, 6.156], [0.426, 1.409, 6.985], [10.339, 1.195, 10.808], [3.821, 6.833, 6.429], [3.861, 0.31, 5.386], [6.039, 2.896, 13.198], [4.799, 2.254, 15.562], [8.003, 7.577, 6.812], [0.567, 2.962, 7.376], [3.082, 6.84, 7.907], [1.003, 2.196, 10.353], [7.867, 2.301, 6.984], [8.279, 9.181, 9.009], [9.19, 0.723, 5.243], [6.716, 6.516, 8.76], [3.444, 5.372, 5.802], [4.472, 10.071, 8.436], [1.948, 3.514, 6.802], [7.919, 4.754, 11.543], [4.38, 10.304, 10.005], [2.856, 9.693, 6.032], [8.802, 8.184, 15.115], [6.215, 0.464, 14.627], [3.454, 5.795, 9.13], [6.617, 8.148, 10.778], [6.105, 2.062, 14.64], [8.104, 3.951, 9.003], [0.556, 2.949, 8.994], [3.469, 4.04, 6.752], [1.887, 5.464, 12.949], [7.447, 10.14, 6.779], [9.209, 1.94, 13.088], [5.017, 2.973, 11.912], [2.886, 9.756, 12.074], [2.352, 4.586, 11.721], [7.394, 3.578, 17.896], [3.98, 4.497, 8.257], [5.157, 0.792, 7.61], [2.374, 5.311, 10.233], [8.278, 10.259, 11.523], [3.414, 0.449, 11.111], [7.414, 4.981, 6.716], [8.137, 8.931, 10.618], [9.001, 7.817, 11.411], [7.511, 4.618, 19.676], [9.376, 5.267, 19.282], [6.756, 8.084, 18.22], [0.878, 8.598, 17.877], [7.782, 9.916, 18.376], [8.164, 5.337, 15.888], [8.695, 7.538, 17.678], [2.926, 9.924, 16.996], [6.465, 6.103, 19.033], [0.767, 6.493, 16.449], [2.37, 9.554, 23.769], [5.528, 8.399, 19.882], [2.368, 2.87, 22.243], [3.761, 3.795, 16.459], [5.867, 8.118, 22.249], [10.406, 6.818, 18.454], [4.118, 6.715, 21.763], [5.234, 0.728, 19.291], [9.369, 9.55, 23.774], [7.618, 9.237, 21.956], [2.367, 1.494, 23.716], [9.877, 8.148, 20.032], [1.481, 5.607, 19.162], [4.12, 0.204, 23.341], [2.434, 7.823, 16.379], [1.149, 5.175, 14.842], [2.368, 6.744, 23.718], [0.618, 9.237, 21.953], [0.621, 6.716, 21.762], [0.572, 10.235, 13.209], [0.618, 3.987, 21.95], [5.868, 2.87, 22.243], [7.619, 0.203, 23.342], [2.366, 4.302, 23.77], [7.617, 6.717, 21.762], [2.284, 3.021, 20.192], [4.117, 1.466, 21.759], [7.619, 5.454, 23.342], [0.621, 1.465, 21.758], [9.368, 2.869, 22.243], [4.122, 4.259, 18.479], [5.87, 4.298, 23.772], [3.705, 7.532, 17.898], [4.118, 5.454, 23.344], [7.62, 1.465, 21.759], [4.531, 10.203, 15.672], [0.619, 5.453, 23.341], [9.369, 6.74, 23.716], [1.473, 1.134, 17.644], [4.119, 3.988, 21.955], [2.502, 8.313, 20.129], [9.368, 8.119, 22.247], [3.149, 5.825, 15.742], [4.122, 9.24, 21.952], [9.368, 1.489, 23.712], [9.145, 2.899, 20.135], [2.37, 8.12, 22.246], [4.051, 9.528, 18.916], [0.619, 0.204, 23.339], [4.149, 8.361, 15.149], [0.841, 9.529, 19.822], [0.687, 2.948, 17.874], [5.868, 9.548, 23.777], [6.54, 7.363, 16.26], [9.369, 4.3, 23.77], [10.358, 0.389, 18.732], [4.067, 2.394, 19.445], [2.246, 3.405, 15.193], [0.489, 3.854, 19.548], [5.87, 1.488, 23.71], [7.619, 3.988, 21.953], [5.866, 6.739, 23.718], [1.721, 8.294, 14.278], [4.984, 6.569, 15.369], [0.326, 0.599, 16.073], [8.623, 4.204, 13.717], [3.301, 2.094, 17.589], [9.956, 5.995, 13.796], [3.701, 6.166, 19.521], [2.467, 0.353, 19.396], [6.032, 3.075, 20.135], [5.434, 9.489, 17.347], [7.507, 6.594, 11.969], [0.752, 1.784, 14.326], [10.128, 8.077, 13.382], [7.45, 1.25, 19.482], [7.943, 2.162, 10.82], [2.849, 0.332, 14.444], [7.355, 2.938, 15.342], [9.438, 9.582, 17.023], [5.612, 4.747, 16.094]]}, "structure_after_r2SCAN": {"cell_angstrom": [10.5, 10.5, 29.0], "elements": "Si Si O O O Si O Si Si O O Si O O Si O O O O O O Si O O Si Si Si Si O O O Si O O O O Si O Si O O O O O Si O O O Si O O Si O Si O O Si O O O Si O Si O O O O O Si O Si O Hf O Hf O O O O O O O O O Hf Hf Hf Hf O O O O O O O Hf Hf Hf O O O O O Hf Hf O O O O Hf O Hf O O O Hf O Hf Hf O Hf O O Hf O O O O Hf Hf Hf O Hf O O O O O Hf O Hf O O O O Mg O Gd O O Gd O O O Mg Gd Gd Gd O O O Gd O", "tags": "1101001110111000010010110100001001100010000000110111110001011111001110111111111111212121212221121122212222212222121221221212122121211121211112221111111111111111111", "positions_angstrom": [[6.832, 4.436, 16.331], [5.711, 7.547, 9.506], [6.332, 1.3, 5.223], [3.729, 4.171, 12.03], [5.314, 8.679, 8.43], [4.929, 1.329, 6.076], [4.243, 1.622, 11.814], [7.353, 3.653, 10.41], [1.958, 9.889, 13.421], [9.841, 3.925, 6.95], [5.712, 3.593, 10.502], [8.794, 1.306, 11.619], [1.256, 3.292, 11.546], [1.359, 10.039, 5.469], [8.41, 9.022, 7.417], [3.289, 8.158, 5.65], [5.456, 6.79, 6.446], [6.992, 6.604, 13.712], [3.045, 9.826, 7.662], [9.927, 9.384, 6.988], [4.512, 6.614, 10.042], [8.284, 3.799, 7.411], [2.185, 1.204, 10.249], [10.144, 3.87, 14.761], [10.483, 0.13, 6.114], [7.534, 7.125, 15.186], [7.74, 1.018, 5.997], [6.879, 6.454, 7.14], [4.402, 2.863, 6.156], [0.426, 1.409, 6.985], [10.148, 1.299, 10.732], [3.821, 6.833, 6.429], [3.861, 0.31, 5.386], [5.917, 3.053, 13.117], [4.572, 2.461, 15.435], [8.003, 7.577, 6.812], [0.567, 2.962, 7.376], [3.082, 6.84, 7.907], [0.916, 2.195, 10.362], [7.867, 2.301, 6.984], [8.279, 9.181, 9.009], [9.19, 0.723, 5.243], [6.716, 6.516, 8.76], [3.444, 5.372, 5.802], [4.472, 10.071, 8.436], [1.948, 3.514, 6.802], [7.849, 4.766, 11.467], [4.353, 10.348, 9.988], [2.856, 9.693, 6.032], [8.544, 8.405, 14.954], [6.032, 0.65, 14.584], [3.425, 5.788, 9.125], [6.559, 8.183, 10.757], [5.911, 2.246, 14.574], [8.104, 3.951, 9.003], [0.556, 2.949, 8.994], [3.469, 4.04, 6.752], [1.698, 5.59, 12.833], [7.447, 10.14, 6.779], [9.027, 2.063, 13.012], [4.901, 3.094, 11.831], [2.892, 9.772, 12.052], [2.219, 4.656, 11.678], [7.102, 3.824, 17.791], [3.98, 4.497, 8.257], [5.157, 0.792, 7.61], [2.281, 5.332, 10.164], [8.224, 10.25, 11.549], [3.371, 0.481, 11.088], [7.414, 4.981, 6.716], [8.077, 8.951, 10.594], [8.958, 7.804, 11.282], [7.224, 4.93, 19.528], [9.068, 5.574, 19.078], [6.469, 8.368, 18.052], [0.578, 8.894, 17.69], [7.471, 10.199, 18.168], [7.92, 5.572, 15.819], [8.395, 7.832, 17.486], [2.654, 10.197, 16.854], [6.186, 6.384, 18.824], [0.47, 6.768, 16.301], [2.053, 9.884, 23.542], [5.248, 8.69, 19.719], [2.05, 3.2, 22.017], [3.522, 4.019, 16.288], [5.55, 8.449, 22.022], [10.085, 7.123, 18.27], [3.801, 7.046, 21.536], [4.914, 1.021, 19.079], [9.052, 9.881, 23.547], [7.3, 9.568, 21.73], [2.05, 1.824, 23.489], [9.551, 8.485, 19.815], [1.16, 5.918, 18.959], [3.803, 0.535, 23.114], [2.122, 8.107, 16.275], [0.919, 5.408, 14.738], [2.051, 7.075, 23.492], [0.301, 9.568, 21.727], [0.304, 7.047, 21.536], [0.492, 10.418, 12.95], [0.301, 4.318, 21.724], [5.551, 3.201, 22.017], [7.302, 0.534, 23.115], [2.048, 4.633, 23.543], [7.299, 7.048, 21.536], [1.983, 3.354, 19.978], [3.8, 1.797, 21.533], [7.301, 5.784, 23.116], [0.303, 1.796, 21.531], [9.051, 3.2, 22.016], [3.852, 4.505, 18.273], [5.552, 4.629, 23.546], [3.433, 7.811, 17.737], [3.8, 5.784, 23.118], [7.302, 1.796, 21.532], [4.276, 10.438, 15.564], [0.302, 5.784, 23.114], [9.051, 7.071, 23.49], [1.183, 1.446, 17.468], [3.801, 4.318, 21.729], [2.183, 8.646, 19.922], [9.051, 8.45, 22.021], [2.853, 6.066, 15.649], [3.804, 9.571, 21.725], [9.051, 1.82, 23.485], [8.851, 3.24, 19.937], [2.052, 8.451, 22.02], [3.751, 9.807, 18.778], [0.302, 0.535, 23.113], [3.869, 8.618, 15.034], [0.529, 9.846, 19.617], [0.408, 3.256, 17.695], [5.55, 9.878, 23.551], [6.271, 7.618, 16.081], [9.052, 4.631, 23.544], [10.054, 0.696, 18.518], [3.758, 2.672, 19.267], [2.065, 3.647, 14.989], [0.189, 4.179, 19.354], [5.552, 1.818, 23.484], [7.302, 4.318, 21.727], [5.548, 7.07, 23.492], [1.487, 8.516, 14.22], [4.661, 6.836, 15.346], [0.14, 0.871, 15.861], [8.414, 4.356, 13.686], [3.005, 2.365, 17.405], [9.786, 6.188, 13.681], [3.401, 6.4, 19.345], [2.158, 0.656, 19.21], [5.695, 3.4, 19.947], [5.138, 9.719, 17.218], [7.486, 6.613, 11.863], [0.642, 2.017, 14.1], [9.916, 8.316, 13.274], [7.16, 1.581, 19.251], [7.698, 2.12, 10.765], [2.664, 0.561, 14.288], [7.127, 3.142, 15.296], [9.126, 9.903, 16.788], [5.357, 4.98, 15.922]]}, "run_times": ["melt and quench of 2 cells with the learned potential PET-MAD, 64 runs (163 atoms): 2,871 to 4,697 s each on 4 vCPUs (AMD EPYC).", "r²SCAN relaxation in VASP, 126 runs (163 atoms): 988 to 4,144 s each on 16 vCPUs (AMD EPYC, Intel Xeon).", "HSE06 single point in VASP, 4 runs (163 atoms): 1,244 to 1,640 s each on 16 vCPUs (AMD EPYC, Intel Xeon)."]}